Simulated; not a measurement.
{"formula": "YbGa", "space_group": "Pm-3m", "property": "relaxed structure and formation energy", "method": {"name": "r²SCAN", "program": "our DFT code", "known_error": "On alloys and other crystals with few anions or none in our tests, it missed measured formation enthalpies by 0.05 eV per atom and volumes by 1.5% on average."}, "notes": ["The values with spin–orbit coupling rest on a further run, with no atom moved. All the others leave it out. In our tests on six compounds, our DFT code and VASP differed by 0.01 eV per atom on average in the coupling's effect on the formation energy.", "The hull is built from a list of measured and predicted phases of these elements, in the same method. Most of those were relaxed by a learned potential and then loosely by DFT, which in a few left the potential's cell as it was.", "The states at the Fermi level are averaged over about 0.1 eV.", "The formation energy is relative to fcc Yb and α-Ga.", "A real form can lie above another if it is made at high pressure or temperature. DFT can also misrank two forms, as r²SCAN puts rutile above anatase, and hcp Co above bcc.", "r²SCAN binds trivalent Yb too weakly, by about 0.6 eV for each Yb atom beyond its usual error, and divalent YbCl₂ by 0.4, in our tests against measurement. It also puts Yb's filled 4f levels too high, which narrows the gap of a compound of divalent Yb or closes it."], "caution": "Some of these results are doubtful; see the notes after them.", "structure": {"cell": {"a": 3.561}, "sites": [["Yb", "1a", 0, 0, 0], ["Ga", "1b", 0.5, 0.5, 0.5]], "relaxed_in": "r²SCAN", "before_relaxation": {"source": "a measured one from the Crystallography Open Database", "space_group": "P4/mmm", "cell": {"a": 3.415, "c": 3.94}, "sites": [["Yb", "1a", 0, 0, 0], ["Ga", "1d", 0.5, 0.5, 0.5]]}}, "values": {"formation_energy_eV_per_atom": -0.613, "energy_above_hull_meV_per_atom": 10, "cohesive_energy_eV_per_atom": 3.04, "band_gap_eV": 0.0, "states_at_fermi_level_per_eV_per_atom": 0.82, "unenhanced_sommerfeld_coefficient_mJ_per_K2_per_mol_of_atoms": 1.94, "density_g_per_cm3": 8.93, "volume_Å3_per_atom": 22.58, "magnetic_order": "none", "formation_energy_with_spin_orbit_eV_per_atom": -0.628, "band_gap_with_spin_orbit_eV": 0.0, "states_at_fermi_level_with_spin_orbit_per_eV_per_atom": 1.77, "dimensions_of_bonding": 3, "is_polar": false, "nearest_neighbours_Å": {"Yb–Ga": 3.08}, "neighbours": {"Yb": "8 Ga at 3.08 Å and 6 Yb at 3.56 Å", "Ga": "8 Yb at 3.08 Å [cube]"}, "shortest_distances_of_other_pairs_Å": {"Ga–Ga": 3.56}, "lowest_mixture_of_other_formulas": [{"formula": "Yb3Ga5", "space_group": "Cmcm", "share_of_atoms": 0.571, "formation_energy_eV_per_atom": -0.645, "structure_is_by_analogy": true}, {"formula": "Yb2Ga", "space_group": "Pnma", "share_of_atoms": 0.429, "formation_energy_eV_per_atom": -0.481, "structure_is_from": "the Materials Project"}], "energy_above_that_mixture_meV_per_atom": -38}, "measured": ["Measured at an unlisted temperature, in space group P4/mmm: a = 3.415 Å and c = 3.940 Å (Palenzona and Cirafici, Journal of the Less-Common Metals 63, 105, 1979; COD 1522651). The relaxed volume is 1.7% smaller. The relaxed crystal is more symmetric than the measured one: its cell's shape differs by strains of up to 9.5%.", "The measured melting point is 1168 K, for the crystal whose published structure has space group P4/mmm (assessed by the Alloy Phase Diagram Program).", "Measured on YbGa (P4/mmm): volume 22.97 Å³/atom (diffraction)."], "notes_on_the_results": {"notes": ["DFT reaches this structure both by itself and after a learned potential has taken the relaxation's first steps. No distortion of lower symmetry was looked for, except any that an order of spins or orbitals brings, so the crystal may be unstable against one.", "The crystal's relaxation began in space group P4/mmm with 2 atoms in the primitive cell, and ended within 0.03 Å of the higher symmetry of space group Pm-3m.", "The crystal lies 10 meV per atom above another structure of this formula, one built by analogy with a form of CaIn, in space group I4/mmm. That structure has a formation energy of −0.623 eV per atom and 22.2 Å³ per atom, and is listed with 8 atoms in its primitive cell. On its own mesh of k-points, that structure's gap is zero in r²SCAN.", "The relaxed crystal is itself among the listed phases, one from the Materials Project, and the Materials Project or the COD lists a sample in its space group.", "No lower state came from starting with parallel or opposed spins.", "Spin–orbit coupling's change in the states at the Fermi level is so large that it may come from a sharp peak in the density of states, and is then unreliable."]}, "run_times": {"relaxation_and_ground_state": ["The learned potential PET-MAD, first guess at the structure, which DFT may not use (2 atoms): 10 s on 4 vCPUs (AMD EPYC).", "Our DFT code, r²SCAN single point, 10 runs: from 4 s (2 atoms, 1,152 k-points, light settings) to 30 s (4 atoms, 576 k-points, spin-polarised, light settings) on 4 vCPUs (AMD EPYC), summing to 2.3 min.", "Our DFT code, r²SCAN relaxation, 5 runs (2 atoms): from 5 s (686 k-points, 2 steps) to 71 s (1,764 k-points, 9 steps) on 4 vCPUs (AMD EPYC), summing to 2.8 min.", "Our DFT code, r²SCAN single point with band energies (2 atoms, 972 k-points, bands at 398 k-points): 9 s on 4 vCPUs (AMD EPYC).", "Our DFT code, r²SCAN single point with density of states (2 atoms, 3,456 k-points): 19 s on 4 vCPUs (AMD EPYC).", "Our DFT code, r²SCAN+SOC single point with density of states (2 atoms, 3,456 k-points): 70 s on 16 vCPUs (Intel Xeon).", "Together these used 42 vCPU-minutes."]}}